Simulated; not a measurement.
{"formula": "Sr2CaBiO6", "space_group": "P2_1/c", "property": "orbital make-up of the electronic states", "method": {"name": "r²SCAN, with Löwdin's projections of the states", "program": "our DFT code", "known_error": "In our tests on 61 crystals, our DFT code and VASP agreed within 0.05 eV on a centre and 1 point on a share nine times in ten, but another choice of orbitals often changes a share by 10 to 60% of itself, and typically moves a centre by 0.1 eV, or by 0.3 for an early metal's d and 0.7 for a metal's p."}, "notes": ["Our DFT code projects the states on free atoms' orbitals, made orthogonal by Löwdin's method, and our own script averages over energy, so counts and shares are approximate.", "A shell's centre is the mean energy of the middle 80% of its filled states, over all its element's atoms, and its marks are the means around their 10% and 90% points. Its count includes its share of the bonds, so a formally empty shell has one too.", "What a shell has below the lowest energy that is counted, as in the 2s bands of N, O and F, is left out, so its count can be short.", "Energies are from the Fermi level, and states are counted down to −12 eV, or −17 for Bi 6s. A shell may have gaps between its marks, so its centre is a mean and needn't be a level. Weight in a distant band can pull a mark far out, and the centre too.", "Densities of states are of both spins, and are converged to about 5%, except beside narrow peaks and in dips. Those at the Fermi level are averaged over about 0.1 eV, so beside a steep edge they take in its tail.", "The rest of the states lies in shells that aren't named, such as most elements' outer s, or in no orbital, as between the atoms. Most metals' empty p shells aren't projected on, so their neighbours' counts and shares take in part of that weight.", "The empty d shells of Sr and Ca are projected on for the shares, and not for the counts.", "The d shells of Sr and Ca are wide enough to take in part of the neighbours' states, so their weight at the Fermi level can be too high.", "These states are calculated without spin–orbit coupling, which would split Bi 6p.", "The remaining notes are on the crystal's structure and ground state.", "r²SCAN can give a metal moments that are too large, or that the real one lacks, and can choose the wrong order."], "caution": "The crystal's structure or ground state is in some doubt; see the notes after the results.", "structure": {"cell": {"a": 5.906, "b": 6.092, "c": 10.227, "beta": 124.63}, "sites": [["Sr", "4e", 0.2287, 0.051, 0.746], ["Ca", "2a", 0, 0, 0], ["Bi", "2d", 0.5, 0, 0.5], ["O", "4e", 0.1694, 0.1948, 0.4518], ["O", "4e", 0.2477, 0.7222, 0.4395], ["O", "4e", 0.3659, 0.041, 0.2627]], "relaxed_in": "r²SCAN", "starting_structure": "a calculated one from the Alexandria database"}, "values": {"filled_shells": {"Bi 6s": {"electrons_per_atom": 0.9, "centre_eV": -7.91, "lower_mark_eV": -8.4, "upper_mark_eV": -7.8}, "Bi 6p": {"electrons_per_atom": 1.1, "centre_eV": -3.3, "lower_mark_eV": -3.6, "upper_mark_eV": -2.9}, "O 2p": {"electrons_per_atom": 5.1, "centre_eV": -1.28, "lower_mark_eV": -3.3, "upper_mark_eV": -0.3}}, "states_at_the_fermi_level_per_eV_per_atom": 0.48, "mean_states_per_eV_per_atom_in_ranges_from_the_fermi_level": {"−1.5 to 0 eV": 1.42, "−0.3 to 0 eV": 0.82, "0 to 0.3 eV": 0.33, "0 to 1.5 eV": 0.066}, "shares_at_the_fermi_level_percent": {"O 2p": 95, "Sr 4d": 2, "Ca 3d": 1, "the rest": 2}, "states_at_the_fermi_level_per_eV_per_atom_of_its_element": {"Sr 4d": 0.04, "Ca 3d": 0.033, "Bi 6s": 0.001, "Bi 6p": 0.005, "O 2p": 0.76}}, "ground_state": {"method": "r²SCAN", "program": "our DFT code", "energy_above_hull_meV_per_atom": 76, "magnetic_order": "ferromagnetic"}, "notes_on_the_results": {"notes": ["Within 1.5 eV of the Fermi level the density of states, per eV and atom and averaged over about 0.1 eV, is highest (2.00) at −0.65 eV. It stays above half of that from −1.58 to −0.18 eV, which reaches beyond those 1.5 eV. Within 1.5 eV of the Fermi level it is lowest (0.000) at the upper end of that range.", "The remaining notes are on the crystal's structure and ground state.", "The crystal's carriers and moments are those of holes in its anions' p bands. A functional without exact exchange spreads such holes too far, and so can a hybrid on the same symmetric structure. A real crystal would probably trap them, on single anions or in bonds between two, and not be a magnetic metal."]}, "run_times": {"this_property": ["Our DFT code, r²SCAN single point with density of states, 2 runs (20 atoms, 180 k-points, 968-point k-mesh for the density of states, spin-polarised): 2.0 to 2.1 min each on 16 vCPUs (AMD EPYC).", "Of these, the runs added for the analysis of the shells (methods run: r²SCAN) used 33 vCPU-minutes.", "Of these, the runs added for the analysis of the Fermi level (methods run: r²SCAN) used 32 vCPU-minutes.", "A calculation may also rest on runs that weren't added for it."]}}